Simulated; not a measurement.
{"formula": "Na2CdCl4", "space_group": "Pbam", "property": "phonon spectrum", "method": {"name": "harmonic phonons by finite displacements in r²SCAN", "program": "The DFT code for the forces and phonopy 4.13 for the interpolation, with our own scripts for the force constants and sums", "known_error": "In our tests of r²SCAN on insulators without moments, the highest optical frequency at Γ, without any longitudinal shift, was typically 1.3% from the measured one (91 crystals) and the entropy at 298 K 1.2% (62), with nine in ten within about 6 and 4%, but one soft polar mode was 30% too low."}, "notes": ["The force constants are from frozen waves at 9 distinct wavevectors, on a superlattice that is at least 15 Å across.", "The LO–TO splitting is from Born charges and ε∞ found by perturbation theory with r²SCAN.", "The optical frequencies at Γ are without the shift of the longitudinal modes.", "The sums over the modes are given whether or not the crystal survives to each temperature, and leave out anharmonicity and thermal expansion.", "An instability between the calculated wavevectors could be missed, as could a weak one to a uniform strain.", "The Debye temperature is that of a Debye spectrum with the same mean frequency, and can lie far from the usual one, which rests on the sound waves.", "The dispersion's lines are in the reciprocal axes of the conventional cell, and run from Γ up to the wave that doubles the primitive cell. A point with * is interpolated, which is least sure for the lowest branches, and can make a real mode imaginary. At ζ = 0 the longitudinal modes have their shift for that direction.", "Wavevectors q are in the reciprocal axes of the conventional cell.", "The remaining notes are on the crystal's structure and ground state.", "The gap of a halide in r²SCAN is typically 25 to 35% too narrow, by our tests."], "caution": "The crystal's structure or ground state is in some doubt; see the notes after the results.", "values": {"has_imaginary_modes": false, "highest_frequency_cm-1": 257, "optical_frequencies_at_gamma_cm-1": [45, 46, 56, 65, 67, 70, 74, 93, 100, 105, 108, 111, 117, 119, 119, 120, 123, 129, 132, 132, 148, 157, 161, 165, 165, 167, 173, 176, 179, 180, 180, 182, 190, 195, 206, 231, 236, 236, 238], "highest_longitudinal_frequency_at_gamma_cm-1": 257, "frequencies_at_zone_boundary_cm-1": {"q = (0, 1/2, 0)": [28, 28, 30, 30, 46, 46, 68, 68, 76, 76, 83, 83, 114, 114, 115, 115, 121, 121, 126, 126, 131, 131, 145, 145, 160, 160, 170, 170, 172, 172, 177, 177, 182, 182, 189, 189, 203, 203, 235, 235, 250, 250], "q = (1/2, 0, 0)": [34, 34, 42, 42, 51, 51, 73, 73, 84, 84, 85, 85, 87, 87, 113, 113, 124, 124, 125, 125, 142, 142, 148, 148, 150, 150, 161, 161, 163, 163, 171, 171, 190, 190, 192, 192, 224, 224, 236, 236, 244, 244], "q = (1/2, 1/2, 0)": [35, 35, 44, 44, 55, 55, 60, 60, 84, 84, 87, 87, 94, 94, 112, 112, 125, 125, 126, 126, 136, 136, 150, 150, 151, 151, 161, 161, 163, 163, 171, 171, 189, 189, 200, 200, 212, 212, 240, 240, 243, 243], "q = (0, 0, 1/2)": [41, 52, 55, 68, 76, 79, 85, 89, 92, 104, 104, 106, 110, 114, 116, 117, 119, 122, 127, 139, 140, 142, 144, 144, 149, 150, 172, 178, 180, 182, 184, 187, 188, 189, 196, 197, 217, 217, 221, 224, 228, 229], "q = (1/2, 1/2, 1/2)": [54, 54, 67, 67, 74, 74, 84, 84, 97, 97, 115, 115, 117, 117, 123, 123, 124, 124, 131, 131, 146, 146, 153, 153, 163, 163, 175, 175, 177, 177, 178, 178, 186, 186, 190, 190, 207, 207, 221, 221, 224, 224], "q = (0, 1/2, 1/2)": [54, 54, 61, 61, 73, 73, 80, 80, 101, 101, 111, 111, 113, 113, 120, 120, 121, 121, 129, 129, 142, 142, 143, 143, 148, 148, 176, 176, 181, 181, 185, 185, 189, 189, 196, 196, 218, 218, 219, 219, 230, 230], "q = (1/2, 0, 1/2)": [54, 54, 65, 65, 73, 73, 83, 83, 104, 104, 110, 110, 118, 118, 120, 120, 130, 130, 131, 131, 147, 147, 148, 148, 162, 162, 178, 178, 178, 178, 179, 179, 184, 184, 194, 194, 207, 207, 216, 216, 227, 227]}, "dispersion_cm-1": {"(ζ, 0, 0)": {"ζ = 0": [0, 0, 0, 45, 46, 56, 65, 67, 70, 77, 93, 100, 105, 109, 111, 117, 119, 119, 120, 123, 129, 132, 132, 150, 157, 161, 165, 165, 173, 176, 179, 180, 180, 182, 188, 195, 206, 231, 236, 236, 238, 249], "ζ = 1/4*": [21, 24, 41, 41, 51, 54, 60, 71, 74, 81, 84, 94, 98, 101, 106, 116, 121, 124, 125, 125, 131, 138, 141, 147, 155, 155, 165, 166, 168, 170, 170, 177, 179, 190, 191, 194, 213, 231, 233, 237, 239, 248], "ζ = 1/2": [34, 34, 42, 42, 51, 51, 73, 73, 84, 84, 85, 85, 87, 87, 113, 113, 124, 124, 125, 125, 142, 142, 148, 148, 150, 150, 161, 161, 163, 163, 171, 171, 190, 190, 192, 192, 224, 224, 236, 236, 244, 244]}, "(0, ζ, 0)": {"ζ = 0": [0, 0, 0, 45, 49, 56, 65, 67, 70, 74, 93, 105, 106, 108, 111, 117, 119, 120, 123, 129, 132, 132, 143, 148, 157, 161, 165, 167, 173, 176, 179, 179, 180, 182, 184, 190, 206, 211, 236, 236, 238, 257], "ζ = 1/4*": [14, 16, 24, 40, 40, 61, 65, 66, 70, 76, 87, 94, 112, 112, 115, 116, 117, 123, 123, 129, 131, 132, 143, 147, 158, 163, 165, 168, 173, 175, 178, 179, 181, 182, 184, 193, 201, 209, 235, 236, 243, 255], "ζ = 1/2": [28, 28, 30, 30, 46, 46, 68, 68, 76, 76, 83, 83, 114, 114, 115, 115, 121, 121, 126, 126, 131, 131, 145, 145, 160, 160, 170, 170, 172, 172, 177, 177, 182, 182, 189, 189, 203, 203, 235, 235, 250, 250]}, "(0, 0, ζ)": {"ζ = 0": [0, 0, 0, 45, 46, 56, 65, 67, 71, 74, 93, 100, 105, 108, 111, 117, 119, 119, 120, 123, 129, 132, 132, 148, 161, 165, 165, 167, 173, 176, 178, 179, 180, 182, 190, 195, 206, 231, 236, 236, 238, 243], "ζ = 1/4*": [37, 43, 48, 51, 65, 65, 75, 83, 91, 94, 95, 102, 103, 114, 122, 125, 125, 127, 127, 128, 140, 143, 146, 148, 152, 155, 157, 162, 163, 171, 175, 180, 185, 187, 195, 198, 217, 223, 229, 232, 233, 234], "ζ = 1/2": [41, 52, 55, 68, 76, 79, 85, 89, 92, 104, 104, 106, 110, 114, 116, 117, 119, 122, 127, 139, 140, 142, 144, 144, 149, 150, 172, 178, 180, 182, 184, 187, 188, 189, 196, 197, 217, 217, 221, 224, 228, 229]}}, "density_of_states": {"bin_width_cm-1": 20, "percent_of_modes": [0, 2, 8, 8, 8, 11, 12, 12, 13, 11, 5, 8, 1]}, "mean_frequency_cm-1": 139, "mean_frequency_by_element_cm-1": {"Na": 135, "Cd": 99, "Cl": 151}, "debye_temperature_of_the_mean_frequency_K": 267, "widest_gap_cm-1": 0, "zero_point_energy_meV_per_atom": 25.9, "vibrational_free_energy_meV_per_atom": {"50 K": 25, "100 K": 20, "200 K": -3, "298 K": -37, "600 K": -185, "1000 K": -441}, "vibrational_entropy_J_per_K_mol_atoms": {"50 K": 4.9, "100 K": 14.3, "200 K": 28.6, "298 K": 37.9, "600 K": 55.0, "1000 K": 67.6}, "isochoric_heat_capacity_J_per_K_mol_atoms": {"50 K": 9.1, "100 K": 17.8, "200 K": 22.7, "298 K": 23.9, "600 K": 24.7, "1000 K": 24.8}, "isochoric_specific_heat_at_298_K_J_per_g_K": 0.557, "mean_on_site_force_constant_N_per_m": {"Na": 28, "Cd": 90, "Cl": 54}, "rms_displacement_along_one_axis_at_298_K_Å": {"Na": 0.174, "Cd": 0.131, "Cl": 0.139}, "rms_displacement_along_one_axis_at_0_K_Å": {"Na": 0.08, "Cd": 0.046, "Cl": 0.062}, "rms_displacement_by_axis_at_298_K_Å": {"Na": {"a": 0.155, "b": 0.211, "c": 0.15}, "Cd": {"a": 0.14, "b": 0.13, "c": 0.123}, "Cl": {"a": 0.136, "b": 0.146, "c": 0.136}}}, "structure": {"cell": {"a": 7.002, "b": 11.986, "c": 3.928}, "sites": [["Na", "4g", 0.0877, 0.3178, 0], ["Cd", "2b", 0, 0, 0.5], ["Cl", "4g", 0.2478, 0.0434, 0], ["Cl", "4h", 0.1254, 0.7964, 0.5]], "relaxed_in": "r²SCAN", "starting_structure": "a calculated one from the Materials Project"}, "ground_state": {"method": "r²SCAN", "program": "dft", "energy_above_hull_meV_per_atom": 5, "magnetic_order": "none"}, "notes_on_the_results": {"notes": ["The zone's boundary is listed only where a wave doubles the cell. The softest mode there has 46% of its kinetic energy on Cl, 39% on Cd and 15% on Na, and moves the atoms mostly along a.", "The spectrum has no gap wider than 6 cm⁻¹.", "The remaining notes are on the crystal's structure and ground state.", "Learned potentials relaxed some other structures of this formula and put them higher, and DFT didn't calculate them, so one may still be lower."]}, "run_times": {"this_property": ["r²SCAN single point, 17 runs (14 atoms, 48 k-points): 16 to 25 s each on 4 vCPUs (AMD EPYC), summing to 6.3 min.", "r²SCAN single point, 68 runs: from 8 s (28 atoms, 24 k-points) to 49 s (56 atoms, 12 k-points) on 16 vCPUs, summing to 24 min.", "r²SCAN DFPT permittivity and Born charges with their ground state (14 atoms, 30 k-points, further k-points of its own for the field's response): 14 s on 16 vCPUs (AMD EPYC).", "phonopy, phonon spectrum and thermal properties from given force constants (14 atoms): 4 s on 4 vCPUs (AMD EPYC).", "phonopy, phonon density of states from given force constants (14 atoms): 3 s on 4 vCPUs (AMD EPYC).", "phonopy, phonon dispersion from given force constants (14 atoms): 2 s on 4 vCPUs (AMD EPYC).", "Together these used 6.9 vCPU-hours."]}}